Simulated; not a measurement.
{"formula": "BaAgW2O8", "space_group": "P-1", "property": "orbital make-up of the electronic states", "method": {"name": "r²SCAN, with Löwdin's projections of the states", "program": "our DFT code", "known_error": "In our tests on 61 crystals, our DFT code and VASP agreed within 0.05 eV on a centre and 1 point on a share nine times in ten, but another choice of orbitals often changes a share by 10 to 60% of itself, and typically moves a centre by 0.1 eV, or by 0.3 for an early metal's d and 0.7 for a metal's p."}, "notes": ["Our DFT code projects the states on free atoms' orbitals, made orthogonal by Löwdin's method, and our own script averages over energy, so counts and shares are approximate.", "A shell's centre is the mean energy of the middle 80% of its filled states, over all its element's atoms, and its marks are the means around their 10% and 90% points. Its count includes its share of the bonds, so a formally empty shell has one too.", "What a shell has below the lowest energy that is counted, as in the 2s bands of N, O and F, is left out, so its count can be short.", "Energies are from the valence-band top, and states are counted down to −12 eV, or −17 for Ba 5p. A shell may have gaps between its marks, so its centre is a mean and needn't be a level. Weight in a distant band can pull a mark far out, and the centre too.", "The shares of the highest filled and the lowest empty state are means over any states that are degenerate with them. Those within 0.3 eV can differ, since a flatter band nearby can outweigh that state.", "The rest of the states lies in shells that aren't named, such as most elements' outer s, or in no orbital, as between the atoms. Most metals' empty p shells aren't projected on, so their neighbours' counts and shares take in part of that weight.", "The empty d shell of Ba is projected on for the shares, and not for the counts.", "The d shell of Ba is wide enough to take in part of the neighbours' states, so its weight in the filled states can be too high.", "These states are calculated without spin–orbit coupling, which would split Ba 5p and W 5d.", "The remaining notes are on the crystal's structure and ground state.", "r²SCAN can choose the wrong magnetic order, or give one to a crystal that really has none."], "caution": "The crystal's structure or ground state is in some doubt; see the notes after the results.", "values": {"filled_shells": {"Ag 4d": {"electrons_per_atom": 9.4, "centre_eV": -3.32, "lower_mark_eV": -5.4, "upper_mark_eV": -1.5}, "Ba 5p": {"electrons_per_atom": 5.9, "centre_eV": -11.18, "lower_mark_eV": -11.3, "upper_mark_eV": -10.2}, "W 5d": {"electrons_per_atom": 3.1, "centre_eV": -4.8, "lower_mark_eV": -6.3, "upper_mark_eV": -3.0}, "O 2p": {"electrons_per_atom": 4.9, "centre_eV": -3.23, "lower_mark_eV": -5.8, "upper_mark_eV": -1.4}}, "shares_within_0.3_eV_of_the_valence_band_top_percent": {"O 2p": 58, "Ag 4d": 33, "W 5d": 4, "the rest": 5}, "shares_within_0.3_eV_of_the_conduction_band_bottom_percent": {"O 2p": 45, "Ag 4d": 42, "W 5d": 6, "Ba 5d": 1, "the rest": 7}, "shares_of_the_highest_filled_state_percent": {"O 2p": 64, "Ag 4d": 30, "W 5d": 3, "the rest": 4}, "shares_of_the_lowest_empty_state_percent": {"Ag 4d": 44, "O 2p": 40, "W 5d": 7, "Ba 5d": 1, "the rest": 8}}, "structure": {"cell": {"a": 4.965, "b": 6.244, "c": 6.738, "alpha": 108.26, "beta": 91.32, "gamma": 110.83}, "sites": [["Ag", "1a", 0, 0, 0], ["Ba", "1f", 0.5, 0, 0.5], ["W", "2i", 0.2476, 0.5222, 0.8453], ["O", "2i", 0.1355, 0.676, 0.1601], ["O", "2i", 0.2258, 0.7853, 0.797], ["O", "2i", 0.285, 0.3461, 0.5961], ["O", "2i", 0.3519, 0.3113, 0.0043]], "relaxed_in": "r²SCAN", "starting_structure": "a calculated one from the Alexandria database"}, "ground_state": {"method": "r²SCAN", "program": "our DFT code", "energy_above_hull_meV_per_atom": 40, "magnetic_order": "antiferromagnetic"}, "notes_on_the_results": {"notes": ["The highest energy at which Ba 5p holds most of the states is −11.02 eV, and the next band begins 4.05 eV above that.", "The remaining notes are on the crystal's structure and ground state.", "Without a U, the gap in r²SCAN of a compound with moments on an open d shell can be several times too narrow."]}, "run_times": {"this_property": ["Our DFT code, r²SCAN single point with density of states, 2 runs (24 atoms, 100 k-points, 540-point k-mesh for the density of states, spin-polarised): 1.9 to 2.3 min each on 16 vCPUs (AMD EPYC).", "Of these, the runs added for the analysis of the shells (methods run: r²SCAN) used 31 vCPU-minutes.", "Of these, the runs added for the analysis of the band edges (methods run: r²SCAN) used 37 vCPU-minutes.", "A calculation may also rest on runs that weren't added for it."]}}